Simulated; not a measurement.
{"formula": "YBiSe3", "space_group": "P2_1/m", "property": "point defect", "of": {"defect": "Mg on Y's site"}, "method": {"name": "r²SCAN+rVV10 supercell at one k-point, searched from several starting structures in PBEsol, corrected for its size, and set against HSE06's band edges", "program": "VASP 6.6.1, with our DFT code for the band edges and the permittivity, and pydefect 0.10.1 for the correction", "known_error": "Twenty-four acceptors' levels were 0.26 eV from measured ones on average, and mostly too deep; formation energies were 0.5 eV off for Schottky and Frenkel pairs, nearly all in halides, and a like calculation of neutral oxygen vacancies was 0.8 eV off."}, "notes": ["Charges from +1 to −1 were calculated, in a supercell of 50 atoms whose images lie 10.9 Å apart. There, at one mean-value k-point, away from Γ, VASP relaxed nine defect structures with PBEsol, and then, with r²SCAN+rVV10, the best at each charge that the defect held. A relaxation stops, often at its first step in the second functional, once it is predicted to gain under 4 meV more in the first or 8 meV in the second, and that gain is counted. One that runs out of steps may have up to 50 meV left. The size correction (after Kumagai and Oba) uses a static permittivity of 12 to 38 by axis.", "Only the nearest neighbours are listed, so longer bonds may be left out.", "The remaining notes are on the crystal's structure and ground state.", "Without spin–orbit coupling, the gap in r²SCAN+rVV10 of a compound of Pb, Bi or Po can be far wider than the real one, as it is in PbTe and Bi₂Te₃.", "With spin–orbit coupling a gap in r²SCAN+rVV10 is usually too narrow, so it needn't be nearer the real one than the gap without."], "caution": "Some of these results are doubtful; see the notes after them.", "values": {"host_band_gap_eV": 1.92, "stable_charges": [0, -1], "transition_levels": [{"charges": "0/-1", "above_valence_band_eV": 0.01, "below_conduction_band_eV": 1.9, "kind": "shallow acceptor"}], "formation_energy_with_fermi_level_at_valence_band_top_eV": {"+1": 1.72, "0": 1.21, "-1": 1.22}, "formation_energy_with_fermi_level_in_mid_gap_eV": 0.26, "growth_for_these_energies": {"favours_the_defect": "most", "chemical_potentials_from_elements_at_0_K_eV": {"Mg": -2.71, "Y": -5.13}, "in_equilibrium_with": ["the phases into which the crystal would decompose, in its place", "solid Y₂Se₃ from the Materials Project", "solid MgSe from the Materials Project", "solid Y₈Se₁₅ (structure by analogy)"]}}, "structure": {"cell": {"a": 7.117, "b": 4.118, "c": 10.389, "beta": 100.81}, "sites": [["Y", "2e", 0.235, 0.25, 0.4784], ["Bi", "2e", 0.3505, 0.25, 0.8555], ["Se", "2e", 0.5559, 0.25, 0.3531], ["Se", "2e", 0.748, 0.25, -0.0154], ["Se", "2e", 0.9761, 0.25, 0.6638]], "relaxed_in": "r²SCAN+rVV10", "starting_structure": "a calculated one from the Alexandria database"}, "ground_state": {"method": "r²SCAN+rVV10", "program": "our DFT code", "energy_above_hull_meV_per_atom": 36, "magnetic_order": "none"}, "notes_on_the_results": {"notes": ["Aligned by the mean electrostatic potential, HSE06's valence-band top lies 0.17 eV below r²SCAN+rVV10's, and its conduction-band bottom 0.11 eV above r²SCAN+rVV10's, whose gap is 1.64 eV with the supercell's settings. These values leave out spin–orbit coupling, which narrows the ground state's gap by 0.78 eV. Unless it is said below, a deep level stays put while those edges move, so its depth changes by that edge's shift.", "The level (0/−1) is shallow: no deeper state of its hole was found by a search that began in PBEsol, and a hydrogen-like model with a calculated band mass of 0.66 free-electron masses binds it by roughly 0.015 eV. No positive state was found to be stable in the gap (though the crossing (+1/−1) lies only 0.25 eV inside the valence band).", "At a charge of −1, it has 6 Se at 2.71 to 2.94 Å, where Y had 6 Se at 2.80 to 2.92 Å.", "At a charge of +1 it or the atoms near it can rearrange, but the best such structure that was found misses being stable by 0.51 eV where it comes nearest: it has 6 Se at 2.67 to 2.83 Å, where Y had 6 Se at 2.80 to 2.92 Å, and lies 0.5 Å off the site, and 2 Se atoms have moved 0.8 to 0.9 Å off their sites, and two Se have formed a bond of 2.44 Å.", "These energies put the crystal 36 meV per atom above its competing phases of other formulas, so it is taken as level with them, which narrows the chemical potentials' range or fixes them.", "With the Fermi level less than 0.70 eV below the conduction-band bottom its energy is below zero, so it would form until it had pushed the Fermi level back."]}, "run_times": {"this_property": ["Our DFT code, r²SCAN single point, 2 runs (10 atoms): 10 s (36 k-points) and 18 s (144 k-points) on 4 vCPUs (AMD EPYC).", "Our DFT code, r²SCAN single point with band energies (10 atoms, 36 k-points, bands at 89 k-points): 8 s on 16 vCPUs (AMD EPYC).", "Our DFT code, r²SCAN single point with band energies, 2 runs (10 atoms, 36 k-points): 14 s (bands at 19 k-points) and 16 s (bands at 41 k-points) on 4 vCPUs (AMD EPYC).", "Our DFT code, HSE06 single point with band energies (10 atoms, 36 k-points, bands at 5 k-points): 2.4 min on 16 vCPUs (AMD EPYC).", "Our DFT code, r²SCAN single point with band energies (10 atoms, 72 k-points, bands at 4 k-points): 16 s on 4 vCPUs (AMD EPYC).", "Our DFT code, r²SCAN DFPT Γ-point phonons, permittivity and Born charges with their ground state (10 atoms, 48 k-points, further k-points of its own for the field's response): 1.7 min on 16 vCPUs (AMD EPYC).", "pydefect, finite-size charge corrections, 12 runs: 2 to 5 s each on 4 vCPUs, summing to 36 s.", "Its runs, timed or not, include those on the perfect crystal, and any on an element, but not those behind its hull of competing phases."]}}